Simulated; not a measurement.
{"material": "amorphous Ge₁₉Se₈₁", "family": "infrared chalcogenide glasses", "design": {"base": "Se", "second": "Ge", "second_percent": 19, "third": null, "third_percent": 0, "fourth": null, "fourth_percent": 0}, "nominal_atomic_percent": {"Ge": 19.0, "Se": 81.0}, "method": "One cell of this glass, which learned potentials quenched from the melt and DFT then relaxed. One cell's values scatter about the glass's. The melts were cooled under a load, which was chosen to bring six trial glasses near their measured densities. So fast a quench leaves more disorder than a real glass has, and the composition may really crystallise or unmix. VASP then calculated the cells in r²SCAN+rVV10 at one k-point, without spin. A learned potential proposes how the ions follow a strain or a field, and directions in which it slides are pinned. That can leave one cell's modulus a fifth too high. The moduli are Voigt's averages, an upper bound. Neighbours are counted within 0.4 Å of the sum of their covalent radii but not across four-membered rings, and their means are over the atoms. The mean bond length averages each kind of bond's median. The formation energy is from the elements' crystals and molecules, with no correction. The electrons' responses are plain r²SCAN's. The spectrum is of independent electrons on a finer mesh, with the empty bands raised by HSE06's shift. Tauc's line is fitted where α is 100,000 to 400,000 per cm. The index is at 1550 nm, from that spectrum alone. The index leaves out the defects' absorption, below the Tauc gap or under 0.25 eV in r²SCAN. A nearly gapless cell's index can be a fifth from the others'.", "check_against_measurements": {"summary": "Against measurements on chalcogenide films and glasses, this method's mean error, and its root-mean-square error in a change, were: density 3% low and 4% (32 cases, and 1 with no value); Young's modulus 14% low and 20% (32 cases); index 7% high and 11% (18 cases); dielectric constant κ 4% high and 24% (8 cases, and 2 with no value); Tauc gap 22% low and 29% (27 cases). Over amorphous materials of all sorts, they were 1% high and 2% for 50 bond lengths, and 1% high and 13% for 53 coordination numbers. Between like materials the Tauc gap did no better than predicting no change. There were too few cases to judge dielectric constant κ. No formation energy or thermal conductivity was compared.", "properties": {"density": {"bar": "met", "least_change_taken_as_resolved": "10%"}, "Young's modulus": {"bar": "missed, with an error in a change of 20%, against a bar of 13% and 44% for predicting no change", "least_change_taken_as_resolved": "22%"}, "refractive index": {"bar": "missed, with an error in a change of 11%, against a bar of 3.5% and 22% for predicting no change", "least_change_taken_as_resolved": "13%"}, "mean bond length": {"bar": "missed, with an error in a change of 2.7% among films, against a bar of 2% and 22% for predicting no change", "least_change_taken_as_resolved": "4%"}, "mean coordination number": {"bar": "missed, with an error in a change of 13% (15% among films), against a bar of 10% and 69% for predicting no change", "least_change_taken_as_resolved": "17%"}}, "failed": {"Tauc gap, between like materials": "an error in a change of 29%, against a bar of 9% and 24% for predicting no change"}}, "atoms_in_the_cell": {"Ge": 19, "Se": 81}, "density_g_per_cm3": 4.232, "youngs_modulus_gpa": 13.175, "mean_coordination": 2.38, "mean_bond_length_angstrom": 2.376, "formation_energy_ev_per_atom": -0.084, "static_dielectric_constant": 8.01, "refractive_index": 2.514, "tauc_gap_ev": 1.781, "bulk_modulus_gpa": 11.343, "shear_modulus_gpa": 5.042, "electronic_dielectric_constant": 6.344, "hse06_gap_between_levels_at_gamma_ev": 2.087, "failures": [], "structure_from_the_learned_potential": {"cubic_cell_side_angstrom": 14.503, "positions_angstrom": {"Ge": [[4.852, 2.996, 0.24], [11.676, 11.53, 1.756], [4.875, 1.697, 9.901], [6.021, 3.466, 6.928], [3.402, 12.671, 4.042], [11.593, 12.466, 12.728], [1.406, 8.416, 12.64], [9.644, 13.796, 1.746], [6.09, 10.224, 9.559], [6.861, 13.225, 9.123], [8.754, 4.893, 5.049], [8.786, 8.269, 5.968], [2.889, 1.657, 12.798], [0.307, 5.758, 8.494], [12.799, 2.741, 8.908], [13.231, 0.241, 6.427], [13.413, 5.33, 0.791], [6.781, 9.779, 13.253], [1.4, 6.218, 5.315]], "Se": [[12.004, 3.365, 6.717], [10.489, 9.356, 7.185], [8.408, 0.458, 3.397], [9.206, 12.821, 12.897], [10.908, 4.599, 4.139], [13.133, 12.404, 6.054], [2.519, 9.524, 5.422], [13.873, 0.63, 8.675], [1.84, 4.689, 7.069], [9.896, 14.48, 9.387], [14.417, 4.083, 10.086], [8.151, 5.12, 11.619], [11.131, 1.242, 6.062], [12.207, 0.266, 12.795], [0.94, 0.935, 13.938], [4.855, 0.813, 13.808], [12.071, 7.056, 1.671], [8.98, 6.146, 7.035], [6.587, 4.787, 8.796], [6.582, 9.184, 6.113], [5.368, 2.568, 3.78], [4.938, 12.006, 8.416], [4.908, 1.446, 7.538], [13.852, 5.505, 12.968], [3.632, 3.065, 2.286], [0.072, 1.157, 4.692], [13.354, 10.23, 9.854], [6.298, 14.242, 2.657], [11.976, 13.849, 2.226], [9.181, 9.499, 13.112], [10.245, 4.454, 1.843], [1.062, 5.126, 1.749], [12.638, 10.06, 3.387], [8.116, 11.37, 9.957], [2.545, 7.113, 10.999], [4.39, 11.088, 0.798], [9.603, 8.45, 11.057], [13.606, 7.799, 12.673], [2.337, 7.884, 0.265], [6.009, 8.299, 8.191], [13.84, 8.665, 1.978], [7.395, 5.544, 13.836], [9.304, 11.447, 1.818], [3.293, 3.989, 13.225], [5.3, 9.108, 11.513], [12.127, 3.319, 1.061], [6.292, 11.945, 14.094], [2.22, 10.681, 3.393], [9.112, 7.966, 3.62], [10.202, 6.244, 11.558], [1.335, 10.824, 12.47], [14.381, 14.471, 12.028], [6.119, 8.376, 0.615], [12.635, 10.892, 14.171], [2.905, 14.18, 2.295], [11.348, 3.01, 10.774], [5.796, 12.531, 4.27], [10.922, 12.392, 5.234], [9.146, 0.304, 14.123], [2.122, 1.116, 5.785], [3.376, 7.446, 4.752], [4.885, 4.518, 5.144], [7.174, 3.527, 0.49], [2.652, 1.115, 10.511], [0.52, 11.508, 8.896], [11.669, 11.775, 10.439], [14.359, 7.911, 6.113], [2.377, 11.259, 10.474], [6.416, 0.189, 10.94], [9.244, 1.955, 10.496], [2.624, 12.536, 0.551], [1.288, 7.844, 9.156], [0.537, 4.498, 3.93], [4.462, 6.979, 14.236], [5.075, 4.008, 10.46], [9.694, 11.572, 7.064], [8.026, 2.777, 5.827], [2.475, 13.332, 6.158], [8.331, 14.385, 7.63], [12.896, 6.419, 7.251], [7.508, 6.244, 3.512]]}}, "structure_relaxed_by_dft": {"cubic_cell_side_angstrom": 14.504, "positions_angstrom": {"Ge": [[4.766, 2.979, 0.396], [11.712, 11.489, 1.672], [4.908, 1.696, 9.916], [6.06, 3.475, 6.971], [3.368, 12.652, 4.012], [11.581, 12.466, 12.657], [1.389, 8.319, 12.672], [9.614, 13.742, 1.704], [6.089, 10.278, 9.57], [6.888, 13.278, 9.098], [8.74, 4.968, 5.1], [8.794, 8.33, 6.042], [2.892, 1.693, 12.799], [0.344, 5.785, 8.518], [12.908, 2.749, 8.799], [13.266, 0.267, 6.312], [13.257, 5.29, 0.791], [6.766, 9.799, 13.244], [1.387, 6.303, 5.334]], "Se": [[12.131, 3.405, 6.615], [10.521, 9.399, 7.242], [8.395, 0.398, 3.386], [9.2, 12.918, 12.81], [10.869, 4.711, 4.106], [13.181, 12.428, 5.921], [2.482, 9.589, 5.438], [13.948, 0.622, 8.562], [1.826, 4.702, 7.039], [9.966, 14.411, 9.28], [14.492, 4.065, 10.074], [8.253, 4.821, 11.845], [11.174, 1.298, 5.977], [12.271, 0.24, 12.488], [0.887, 1.025, 13.887], [4.839, 0.834, 13.851], [12.006, 7.133, 1.562], [9.026, 6.204, 7.1], [6.69, 4.715, 8.883], [6.589, 9.233, 6.147], [5.349, 2.563, 3.839], [4.944, 12.052, 8.425], [4.944, 1.44, 7.544], [13.841, 5.386, 12.987], [3.513, 3.016, 2.426], [0.123, 1.144, 4.563], [13.373, 10.138, 9.86], [6.246, 14.279, 2.628], [11.968, 13.823, 2.129], [9.159, 9.528, 13.072], [10.065, 4.688, 1.859], [0.902, 5.021, 1.745], [12.696, 10.049, 3.311], [8.13, 11.418, 9.939], [2.583, 7.014, 11.081], [4.447, 11.1, 0.807], [9.53, 8.24, 11.147], [13.588, 7.676, 12.617], [2.306, 7.931, 0.337], [5.981, 8.343, 8.215], [13.891, 8.61, 1.926], [7.27, 5.443, 13.919], [9.321, 11.383, 1.722], [3.284, 4.009, 13.339], [5.254, 9.174, 11.521], [11.79, 3.39, 0.966], [6.345, 11.978, 14.121], [2.242, 10.646, 3.332], [9.098, 8.064, 3.68], [10.197, 6.138, 11.901], [1.311, 10.731, 12.455], [0.004, 14.289, 12.05], [6.119, 8.375, 0.598], [12.684, 10.895, 14.081], [2.911, 14.175, 2.252], [11.454, 3.057, 10.639], [5.76, 12.599, 4.29], [10.958, 12.398, 5.163], [9.105, 0.333, 14.143], [2.145, 1.082, 5.706], [3.389, 7.511, 4.816], [4.927, 4.551, 5.18], [7.011, 3.637, 0.892], [2.673, 1.114, 10.52], [0.502, 11.442, 8.884], [11.623, 11.624, 10.4], [14.389, 8.005, 6.203], [2.377, 11.236, 10.494], [6.501, 0.237, 10.948], [9.387, 1.859, 10.474], [2.615, 12.492, 0.557], [1.422, 7.83, 9.198], [0.491, 4.556, 3.995], [4.404, 6.977, 14.292], [5.044, 4.013, 10.425], [9.737, 11.619, 7.034], [8.062, 2.816, 5.846], [2.419, 13.284, 6.121], [8.358, 14.424, 7.57], [12.915, 6.466, 7.301], [7.474, 6.354, 3.601]]}}, "run_times": ["melt and quench on a learned NEP in LAMMPS, and an anneal on PET-MAD-S 1.6, 6 runs (100 atoms): 662 to 1,177 s each on 4 vCPUs (AMD EPYC, Intel Xeon).", "r²SCAN+rVV10 relaxation in VASP, 6 runs (100 atoms): 343 to 1,573 s each on 16 vCPUs (AMD EPYC, Intel Xeon).", "r²SCAN response to a field in VASP, 4 runs (100 atoms): 1,077 to 2,618 s each on 16 vCPUs (AMD EPYC, Intel Xeon).", "r²SCAN+rVV10 force constants in VASP, 4 runs (100 atoms): 422 to 824 s each on 16 vCPUs (AMD EPYC, Intel Xeon).", "r²SCAN+rVV10 elastic constants in VASP, 6 runs (100 atoms): 700 to 1,347 s each on 16 vCPUs (AMD EPYC, Intel Xeon).", "HSE06 levels in VASP, 4 runs (100 atoms): 149 to 388 s each on 16 vCPUs (AMD EPYC, Intel Xeon).", "r²SCAN optical spectrum in VASP, 4 runs (100 atoms): 370 to 726 s each on 16 vCPUs (AMD EPYC, Intel Xeon)."]}